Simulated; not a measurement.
{"formula": "RbAg2AsSe4", "space_group": "I222", "property": "orbital make-up of the electronic states", "method": {"name": "r²SCAN+rVV10, with Löwdin's projections of the states", "program": "our DFT code", "known_error": "In our tests on 61 crystals, our DFT code and VASP agreed within 0.05 eV on a centre and 1 point on a share nine times in ten, but another choice of orbitals often changes a share by 10 to 60% of itself, and typically moves a centre by 0.1 eV, or by 0.3 for an early metal's d and 0.7 for a metal's p."}, "notes": ["Our DFT code projects the states on free atoms' orbitals, made orthogonal by Löwdin's method, and our own script averages over energy, so counts and shares are approximate.", "A shell's centre is the mean energy of the middle 80% of its filled states, over all its element's atoms, and its marks are the means around their 10% and 90% points. Its count includes its share of the bonds, so a formally empty shell has one too.", "Energies are from the valence-band top, and states are counted down to −12 eV, or −17 for Rb 4p, As 4s, As 4p and Se 4p. A shell may have gaps between its marks, so its centre is a mean and needn't be a level. Weight in a distant band can pull a mark far out, and the centre too.", "The shares of the highest filled and the lowest empty state are means over any states that are degenerate with them. Those within 0.3 eV can differ, since a flatter band nearby can outweigh that state.", "The rest of the states lies in shells that aren't named, such as most elements' outer s, or in no orbital, as between the atoms. Most metals' empty p shells aren't projected on, so their neighbours' counts and shares take in part of that weight.", "These states are calculated without spin–orbit coupling, which would split Rb 4p and Se 4p.", "The remaining notes are on the crystal's structure and ground state.", "r²SCAN+rVV10 puts Cu's and Ag's filled d levels too high, so such a compound's gap is typically 0.6 to 1.1 eV too narrow, and can close."], "structure": {"cell": {"a": 6.932, "b": 7.406, "c": 8.528}, "sites": [["Rb", "2a", 0, 0, 0], ["Ag", "4j", 0, 0.5, 0.1819], ["As", "2c", 0, 0, 0.5], ["Se", "8k", 0.1918, 0.1882, 0.3448]], "relaxed_in": "r²SCAN+rVV10", "starting_structure": "a calculated one from the Alexandria database"}, "values": {"filled_shells": {"Rb 4p": {"electrons_per_atom": 6.0, "centre_eV": -11.17, "lower_mark_eV": -11.3, "upper_mark_eV": -11.0}, "Ag 4d": {"electrons_per_atom": 9.8, "centre_eV": -4.18, "lower_mark_eV": -5.2, "upper_mark_eV": -2.8}, "As 4s": {"electrons_per_atom": 1.5, "centre_eV": -13.43, "lower_mark_eV": -16.1, "upper_mark_eV": -9.8}, "As 4p": {"electrons_per_atom": 2.9, "centre_eV": null, "lower_mark_eV": null, "upper_mark_eV": -3.8}, "Se 4p": {"electrons_per_atom": 4.6, "centre_eV": -3.25, "lower_mark_eV": -6.2, "upper_mark_eV": -1.4}}, "shares_within_0.3_eV_of_the_valence_band_top_percent": {"Se 4p": 68, "Ag 4d": 24, "As 4p": 1, "the rest": 7}, "shares_within_0.3_eV_of_the_conduction_band_bottom_percent": {"Se 4p": 66, "As 4s": 20, "Ag 4d": 5, "As 4p": 1, "the rest": 8}, "shares_of_the_highest_filled_state_percent": {"Se 4p": 70, "Ag 4d": 25, "the rest": 5}, "shares_of_the_lowest_empty_state_percent": {"Se 4p": 65, "As 4s": 20, "Ag 4d": 6, "the rest": 9}}, "ground_state": {"method": "r²SCAN+rVV10", "program": "our DFT code", "energy_above_hull_meV_per_atom": 21, "magnetic_order": "none"}, "notes_on_the_results": {"notes": ["Part of As 4p lies far down, among the s bands, which pull its lower mark down to −13.8 eV, and can pull its centre too, which comes out at −6.93 eV, so neither is given as a value.", "The highest energy at which Rb 4p holds most of the states is −11.01 eV, and the next band begins 0.40 eV above that."]}, "run_times": {"this_property": ["Our DFT code, r²SCAN+rVV10 single point with density of states (8 atoms, 6×6×6 k-mesh, 11×11×11 k-mesh for the density of states): 56 s on 16 vCPUs (Intel Xeon)."]}}